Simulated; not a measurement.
{"fragment": "Al(C2H5)2Cp", "formula": "AlC9H15", "abbreviations": {"Cp": "cyclopentadienyl, C5H5"}, "face": "Al₃Sc(111)", "about": "Part of a network of reactions for the thermal atomic layer deposition of Al3Sc on itself. The slab was cut from the crystal at rev-vdW-DF2's lattice (a = 4.094 Å), and is 7.3 Å thick, with its lowest 50% of atoms held and Al and Sc outermost. In rev-vdW-DF2 it had the lowest surface energy of 9 endings of 5 low-index faces that aren't polar, each in its smallest cell, at chemical potentials midway between those of the film's equilibria with its two neighbouring solids. In rev-vdW-DF2's tests of this slab with Cl, CO and an adatom, a finer k-mesh than the energies' moved an energy of adsorption by up to 0.03 eV (2.3%), a wider cell (where the site was the same) by 0.04 eV (2.8%), and more held layers by 0.11 eV (7.6%), where the percentages are of those energies' mean size.", "method": "Plane-wave PAW DFT. rev-vdW-DF2 made the structures and vibrations, from starts that learned potentials proposed, and r²SCAN+rVV10, optB88-vdW and RPBE are single points on those structures. optB88-vdW is close kin to rev-vdW-DF2, so their agreement shows little, and RPBE has no dispersion, so it binds large fragments too weakly. A star marks what is adsorbed. Each fragment is alone in its cell on a clean face, where a film that grows is crowded and rough. Energies are electronic, with no zero-point energy unless they say so. The slab is Al84Sc28, with its lowest 56 atoms held, in a cell of 2.03 nm² by 25 Å, with a dipole correction. Its k-mesh is 2×2 shifted for structures and 2×2 shifted for energies, which are extrapolated from a Gaussian smearing of 0.2 eV. Each energy had a search for lower electronic states. rev-vdW-DF2's also tested for a magnet, and the other methods have spin only where it found one. Free molecules and solids were relaxed in rev-vdW-DF2 too, in cells and meshes of their own, and each method has one cutoff for them and the slab. Atoms count as bonded within 1.22 times the sum of their covalent radii plus 0.1 Å, and hollows of different stacking aren't told apart. Wavenumbers are with the slab held still, so by the reduced mass the stretch of a bond to one of its atoms is too low, by up to about half where that atom is much the lighter.", "search": "The learned potential PET-MAD relaxed 112 starts, which were made by docking it at random sites. It then tried 96 changes to the lowest. Another learned potential relaxed 144 more starts. DFT relaxed 4 of the proposed structures.", "known_errors": ["Against 9 binding energies of H, O and small molecules on Ru, Rh and Ir, derived from measurements, the mean absolute error was 0.33 eV (29% of the mean size) in rev-vdW-DF2, 0.49 (43%) in r²SCAN+rVV10, 0.33 (29%) in optB88-vdW and 0.29 (25%) in RPBE. In rev-vdW-DF2, all of them were too strong. RPBE's error is mostly that of NH₃ and two alkanes, which it binds too weakly or not at all. In rev-vdW-DF2, 7 differences between them of over 0.2 eV (0.61 on average) were 25% off, and 100% had the right sign. So rev-vdW-DF2 missed our pass mark (0.2 eV and 25%, with differences under 50% off and 85% right in sign). Trends between faces are barely tested. No measured case had a halogen, a precursor or a large ligand, or was on Mo or a compound.", "In all 26 whole reactions that were checked against tabulated enthalpies (of metal halides, carbonyls and RuO₄), all four methods put the way from the gaseous precursor to the film too far uphill, by a mean 1.6 to 1.9 eV a molecule (47% to 57% of the mean size). Their spread doesn't show this error, and how it's shared among the steps is unknown.", "A random 75 early fragments were searched again, about three times as hard and from another seed. In rev-vdW-DF2 that found a state over 0.1 eV lower (3% of a mean formation energy) in 6 of them, by at most 0.8 eV. The larger ones among them had had about 50 to 65 starts on PET-MAD, where later ones have 112."], "first_starts_that_became_something_else_on_PET-MAD": {"Al(C2H5)2* + (Cp)*": 10, "Al(CH3CH2CHCHCHCHCH)(C2H5)*": 2, "Al(cyclo[CH(CH3)CHCHCHCHCH])(C2H5)* + H*": 1, "Al(C2H5)(Cp)* + C2H5*": 1, "others": 1}, "adsorption_energy_eV": {"reaction": "Al(C2H5)2Cp(g) → Al(C2H5)2(Cp)*", "rev-vdW-DF2": -1.58, "r²SCAN+rVV10": -1.68, "optB88-vdW": -1.53, "RPBE": 0.4, "range": "2.08 eV, 160% of their mean size (0.15 eV without RPBE)", "signs": "differ, but only by RPBE's"}, "formation_energy_eV": {"reaction": "Al(solid) + 9 CH4(g) → Al(C2H5)2(Cp)* + 10.5 H2(g)", "rev-vdW-DF2": 7.05, "r²SCAN+rVV10": 7.99, "optB88-vdW": 6.88, "RPBE": 10.14, "range": "3.26 eV, 41% of their mean size (1.11 eV without RPBE)", "signs": "agree"}, "desorption": {"about": "Whole, by detailed balance with an ideal gas, assuming that every collision sticks with no barrier, on 15 sites a nm². It may react sooner. The adsorbate's atoms vibrate harmonically on a rigid slab, with imaginary modes and those under 50 cm⁻¹ raised to that, which understates the entropy of what is loosely bound.", "°C": [200, 300, 400], "rev-vdW-DF2_zero_point_change_on_adsorbing_eV": -0.07, "free_energy_of_adsorption_at_10_Pa_eV": {"rev-vdW-DF2": [-0.1, 0.22, 0.53], "r²SCAN+rVV10": [-0.2, 0.12, 0.44], "optB88-vdW": [-0.05, 0.27, 0.58]}, "log10_rate_constant_per_s": {"rev-vdW-DF2": [2.7, 5.7, 7.7], "r²SCAN+rVV10": [1.7, 4.8, 7.0], "optB88-vdW": [3.3, 6.1, 8.1], "range": [1.6, 1.3, 1.1]}, "unbound_at_this_structure_or_too_weakly_bound_for_a_rate_in": ["RPBE"]}, "in_rev-vdW-DF2": {"bonded": "Al to 2 Al and 1 Sc; C to 1 Sc (×3); H to 1 Sc; C to 1 Al and 1 Sc (×2); C to 1 Al", "bonds_to_the_slab_Å": {"Al1–Al(s)": [2.64, 2.75], "Al1–Sc(s)": [2.95], "C2–Sc(s)": [2.78], "H3–Sc(s)": [2.23], "C16–Al(s)": [2.32], "C16–Sc(s)": [2.48], "C18–Sc(s)": [2.46], "C20–Sc(s)": [2.46], "C22–Al(s)": [2.33], "C22–Sc(s)": [2.5], "C24–Al(s)": [2.16]}, "own_bonds_Å": {"Al1–C2": 2.02, "C2–C5": 1.54, "Al1–C9": 2.0, "C9–C12": 1.53, "C16–C18": 1.47, "C18–C20": 1.39, "C20–C22": 1.47, "Al1–C24": 2.35, "C16–C24": 1.55, "C22–C24": 1.54}, "bader_charge_e": "not given, as its basins were doubtful", "work_function_eV": {"clean": 4.43, "with_it": 4.0}, "d_band_centre_of_the_bonded_atoms_when_clean_eV": 1.96, "largest_move_of_a_slab_atom_Å": 0.2, "wavenumbers_cm-1": "61 70 79 85 99 104 123 127 144 160 190 196 221 246 256 258 290 295 323 474 514 537 554 593 601 672 729 760 779 826 858 887 897 908 932 963 964 977 989 992 1004 1060 1061 1111 1160 1183 1192 1219 1232 1235 1307 1349 1353 1364 1392 1427 1434 1436 1439 1446 2702 2721 2855 2894 2904 2907 2923 2940 2960 2966 2974 2983 3003 3103 3119", "poses_and_their_eV_above_it_on_the_structures_mesh": [["Al to 2 Al and 1 Sc; C to 1 Sc (×3); H to 1 Sc; C to 1 Al and 1 Sc (×2); C to 1 Al", 0.0], ["Al to 2 Al and 1 Sc; C to 1 Sc (×2); H to 1 Sc", 0.05], ["Al to 2 Al and 1 Sc; C to 1 Sc (×2); H to 1 Sc", 0.09]], "structure_Å": "Al1 0.00 0.00 2.07; C2 -1.92 -0.19 2.66; H3 -2.79 -0.05 1.97; H4 -2.00 0.69 3.32; C5 -2.20 -1.47 3.46; H6 -3.22 -1.47 3.89; H7 -2.12 -2.37 2.83; H8 -1.49 -1.59 4.30; C9 1.17 0.71 3.53; H10 0.48 1.30 4.16; H11 1.47 -0.15 4.16; C12 2.39 1.58 3.20; H13 2.10 2.50 2.68; H14 2.95 1.88 4.10; H15 3.12 1.05 2.55; C16 0.73 -3.71 1.80; H17 -0.18 -4.10 2.27; C18 2.00 -4.26 2.31; H19 2.13 -5.28 2.64; C20 2.98 -3.27 2.32; H21 4.01 -3.41 2.66; C22 2.43 -2.00 1.85; H23 2.84 -1.10 2.34; C24 0.90 -2.17 1.89; H25 0.51 -1.90 2.91; Sc(s) -1.99 0.15 -0.10; Al(s) 0.14 -1.71 -0.08; Al(s) 0.79 1.11 -0.19; Sc(s) 2.39 -3.64 -0.04; Al(s) -0.30 -4.67 -0.04; Al(s) 3.01 -0.81 -0.07"}, "notes_on_the_results": {"doubts": ["It has a ring that lies on the slab, and holds its Al by only one carbon, so it's well on the way to splitting."]}, "run_times": ["a search for a fragment's poses with the learned potential PET-MAD (137 atoms): 2,124 s on 16 vCPUs (AMD EPYC).", "relaxations with a learned potential, and not DFT (137 atoms): 51 s on one shared H100.", "rev-vdW-DF2 relaxation of a slab, 5 runs (112 to 137 atoms): 53 to 524 s each on 16 vCPUs (AMD EPYC).", "rev-vdW-DF2 single point on a slab, with a search for lower electronic states, 4 runs (112 to 137 atoms): 30 to 324 s each on 16 vCPUs (AMD EPYC).", "r²SCAN+rVV10 single point on a slab, with a search for lower electronic states, 2 runs (112 to 137 atoms): 126 to 148 s each on 16 vCPUs (AMD EPYC).", "optB88-vdW single point on a slab, with a search for lower electronic states, 2 runs (112 to 137 atoms): 43 to 119 s each on 16 vCPUs (AMD EPYC).", "RPBE single point on a slab, with a search for lower electronic states, 2 runs (112 to 137 atoms): 31 to 55 s each on 16 vCPUs (AMD EPYC).", "rev-vdW-DF2 force constants of an adsorbate by finite differences in the DFT code, 5 runs (137 atoms): 805 to 1,025 s each on 16 vCPUs (AMD EPYC)."]}